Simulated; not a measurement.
{"formula": "C24H26N8", "space_group": "P-1", "property": "refractive index and optical absorption", "method": {"name": "r²SCAN+rVV10 by independent particles, moved to HSE06's gap, without excitons, local fields, phonons or spin–orbit coupling", "program": "dft", "known_error": "In our tests on three crystals of molecules or rare-gas atoms the refractive index was 6 to 9% too high, partly because their relaxed cells are denser than the measured ones."}, "notes": ["Local fields, which are strong in a molecule or a molecular ion, would lower the index most along its bonds, and can halve the birefringence.", "The onsets rest on HSE06's gap, which is too narrow in such crystals, and leave out excitons, which lower a real edge and so take back much of that error, or reverse it. In our two tests, that gap lay 0.3 and 0.4 eV above the measured edge of absorption.", "Coordinates of k are in the reciprocal axes of the conventional cell.", "The remaining notes are on the crystal's structure and ground state.", "In a crystal of molecules, the gap in r²SCAN+rVV10 was typically 35 to 45% narrower than by G₀W₀ in our tests."], "caution": "Some of these results are doubtful; see the notes after them.", "values": {"refractive_index_at_long_wavelengths": 1.78, "electronic_permittivity": 3.18, "refractive_index_at_589_nm": 1.83, "refractive_index_at_589_nm_by_polarisation": {"at 32° from b": 1.54, "at 32° from c": 1.89, "at 34° from a": 2.04}, "birefringence_at_long_wavelengths": 0.437, "birefringence_at_589_nm": 0.497, "abbe_number": 20, "onset_of_direct_absorption_at_1_per_μm_eV": 3.85, "onset_above_band_gap_eV": 0.12, "onset_of_direct_absorption_at_10_per_μm_eV": 4.43, "direct_absorption_at_589_nm_per_μm": 0, "efficiency_of_an_ideal_solar_cell_0.5_μm_thick_by_direct_absorption_percent": 0.2}, "structure": {"cell": {"a": 7.771, "b": 8.33, "c": 8.688, "alpha": 113.69, "beta": 97.21, "gamma": 89.38}, "sites": [["C", "2i", 0.0666, 0.2215, 0.2403], ["C", "2i", 0.1195, 0.6827, 0.5072], ["C", "2i", 0.1057, 0.1824, 0.9472], ["C", "2i", 0.1827, 0.6625, 0.6582], ["C", "2i", 0.1697, 0.1626, 0.096], ["C", "2i", 0.2179, 0.6372, 0.3588], ["C", "2i", 0.2045, 0.1268, 0.8141], ["C", "2i", 0.3376, 0.789, 0.3728], ["C", "2i", 0.3556, 0.5889, 0.6822], ["C", "2i", 0.3621, 0.0535, 0.8337], ["C", "2i", 0.3904, 0.5629, 0.8464], ["C", "2i", 0.4158, 0.0382, 0.9866], ["H", "2i", -0.0191, 0.2392, 0.9383], ["H", "2i", 0.1223, 0.6009, 0.2454], ["H", "2i", 0.1585, 0.1429, 0.698], ["H", "2i", 0.2666, 0.9087, 0.3951], ["H", "2i", 0.294, 0.5222, 0.3448], ["H", "2i", 0.3059, 0.4573, 0.8427], ["H", "2i", 0.3637, 0.4645, 0.5729], ["H", "2i", 0.3924, 0.7546, 0.2546], ["H", "2i", 0.3661, 0.6814, 0.9544], ["H", "2i", 0.446, 0.8166, 0.4742], ["H", "2i", 0.4452, 0.0089, 0.7351], ["H", "2i", 0.4555, 0.6783, 0.6768], ["H", "2i", 0.525, 0.5299, 0.8675], ["N", "2i", 0.0372, 0.2557, 0.5092], ["N", "2i", 0.0863, 0.7102, 0.7828], ["N", "2i", 0.1328, 0.2056, 0.3825], ["N", "2i", 0.3215, 0.0918, 0.1153]], "relaxed_in": "r²SCAN+rVV10", "starting_structure": "a measured one from the Crystallography Open Database"}, "ground_state": {"method": "r²SCAN+rVV10", "program": "dft", "energy_above_hull_meV_per_atom": 210, "magnetic_order": "none"}, "notes_on_the_results": {"notes": ["Every transition is moved up by 1.21 eV, which makes the least direct gap 3.77 eV, as in HSE06. The band gap in HSE06 is 3.73 eV, and without phonons nothing is absorbed between the two.", "The transition across r²SCAN+rVV10's least direct gap, at a point near k = (0.15, −0.12, 0.51), is weak: its Kane energy 2|p|²/m is 0.01 eV, as a mean over polarisations. The first transition at that point whose mean Kane energy is 1 eV or more lies 0.96 eV higher.", "Some polarisation reaches 1 per μm at 3.79 eV, but from 4.17 to 4.33 eV none does, and only at 4.40 eV do they all. The first polarisation lies at 20° from b and the last at 41° from b, 27° apart. In between, the strongest absorption falls back to 0.51 per μm, at 4.29 eV.", "Up to 11 eV, the mean ε₂, smoothed by 0.1 eV, has peaks of 6.6 at 5.0 eV, 1.9 at 6.7 eV, 1.7 at 7.7 eV and 0.96 at 8.7 eV.", "A weaker band lies below the main absorption, and the onset at 1 per μm may be either's.", "The remaining notes are on the crystal's structure and ground state.", "Its volume ends 10% smaller than in the measured structure from which it began. The calculation leaves out thermal and zero-point expansion."]}, "run_times": {"this_property": ["HSE06 single point with band energies (58 atoms, 3×3×3 k-mesh, bands at 12 k-points): 83 s on 32 vCPUs (Intel Xeon).", "r²SCAN+rVV10 single point with independent-particle optics (58 atoms, 36 k-points, 212 bands, k·p interpolation between the k-points): 48 s on 16 vCPUs (AMD EPYC).", "r²SCAN+rVV10 single point with independent-particle optics (58 atoms, 36 k-points, 1 k-point for the optics, 79 empty bands): 24 s on 16 vCPUs (AMD EPYC).", "Together these used 63 vCPU-minutes."]}}